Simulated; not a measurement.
{"formula": "FrCm2Cl8", "space_group": "Cmmm", "property": "electric field gradients and quadrupole couplings", "method": {"name": "r²SCAN+rVV10", "program": "dft", "known_error": "In our tests on 74 crystals, none a known magnet or with a U, 83 quadrupole couplings lay typically 10% from the measured ones, but small ones can be far off, and in four salts with nearly degenerate d orbitals Fe's Mössbauer splittings were mostly 1.6 to 3 times too large."}, "notes": ["The gradients are for atoms at rest. Vzz is the tensor's principal value of largest size. A coupling is the size of eQVzz/h, for the isotope's tabulated quadrupole moment Q (Stone, IAEA, INDC(NDS)-0833, 2021). A site's number counts its element's sites in the structure's order.", "Spin–orbit coupling is left out, which can move the gradients at and beside Cm. In our tests it moved some heavy elements' by next to nothing, and Bi's in Bi₂Se₃ by over half.", "We haven't compared a gradient at Fr with measurement, so the known error doesn't cover it.", "The gradients are those of the magnetic state, whose order, uneven filling of the orbitals or slight distortion can give a site a gradient or an asymmetry that the structure's symmetry forbids. Where it makes a site's atoms differ, the largest is given. An NQR line leaves out the hyperfine field of that order, which would split it.", "The remaining notes are on the crystal's structure and ground state.", "Nearly all the compounds of Cm and Fr from which the hull is built are copies of like elements' compounds, so a missing competing phase is likelier than usual.", "Without a U, r²SCAN+rVV10 can turn an insulating oxide or halide with moments into a metal."], "caution": "The crystal's structure or ground state is in some doubt; see the notes after the results.", "structure": {"cell": {"a": 8.493, "b": 13.748, "c": 5.323}, "sites": [["Fr", "2a", 0, 0, 0], ["Cm", "4j", 0, 0.305, 0.5], ["Cl", "4i", 0, 0.2638, 0], ["Cl", "4l", 0, 0.5, 0.2474], ["Cl", "8q", 0.1915, 0.1363, 0.5]], "relaxed_in": "r²SCAN+rVV10", "starting_structure": "a guess, made by putting other elements into another crystal's structure, with its cell estimated from like compounds, by learned potentials and a fit to DFT's volumes"}, "values": {"sites": {"Fr": {"Vzz_1e21_V_per_m2": 13.0, "asymmetry": 0.09}, "Cm": {"Vzz_1e21_V_per_m2": null}, "Cl1": {"Vzz_1e21_V_per_m2": 7.35, "asymmetry": 0.05, "Vzz_axis": "along c", "isotope": "35Cl", "quadrupole_coupling_size_MHz": 14.5, "highest_NQR_line_MHz": 7.27}, "Cl2": {"Vzz_1e21_V_per_m2": 26.2, "asymmetry": 0.48, "Vzz_axis": "along c (towards a neighbouring Cl)", "isotope": "35Cl", "quadrupole_coupling_size_MHz": 51.7, "highest_NQR_line_MHz": 26.8}, "Cl3": {"Vzz_1e21_V_per_m2": 3.95, "asymmetry": 0.5, "Vzz_axis": "at 36° to its shortest bond (to Cm)", "isotope": "35Cl", "quadrupole_coupling_size_MHz": 7.81, "highest_NQR_line_MHz": 4.07}}}, "ground_state": {"method": "r²SCAN+rVV10", "program": "dft", "energy_above_hull_meV_per_atom": 18, "magnetic_order": "antiferromagnetic"}, "notes_on_the_results": {"notes": ["In 10²¹ V/m², Vzz comes out as −16.9 (asymmetry 0.58) at Cm. That isn't given as a value, since the f shell may be partly filled, and this calculation can't be relied on for which of its orbitals are filled.", "By Löwdin's projections, Cl1's p orbital along the axis of Vzz holds 1.72 electrons, and the two across it 1.87 each on average; Cl2's p orbital along the axis of Vzz holds 1.45 electrons, and the two across it 1.88 each on average; Cl3's p orbital along the axis of Vzz holds 1.76 electrons, and the two across it 1.86 each on average. These counts move charge from anions to cations, so they compare only between sites with like neighbours, and to about 0.03 electron. In our tests such counts followed large changes of a gradient, but not always those of about 10%.", "The remaining notes are on the crystal's structure and ground state.", "The crystal's relaxation began in space group C2/m with 11 atoms in the primitive cell, and ended within 0.03 Å of the higher symmetry of space group Cmmm.", "The ground state's Fermi level lies about 1.4 eV below a gap of about 1.9 eV, with 1 hole between them for every 11 atoms.", "r²SCAN+rVV10 can choose the wrong magnetic order in a metal."]}, "run_times": {"this_property": ["r²SCAN+rVV10 single point with electric field gradients (22 atoms, 150 k-points, spin-polarised): 6.2 min on 16 vCPUs (Intel Xeon).", "r²SCAN+rVV10 single point (22 atoms, 150 k-points, spin-polarised): 6.8 min on 16 vCPUs (Intel Xeon).", "Together these used 3.5 vCPU-hours."]}}